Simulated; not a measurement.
{"formula": "KFeUS3", "space_group": "Cmcm", "property": "orbital make-up of the electronic states", "method": {"name": "r²SCAN, with Löwdin's projections of the states", "program": "our DFT code", "known_error": "In our tests on 61 crystals, our DFT code and VASP agreed within 0.05 eV on a centre and 1 point on a share nine times in ten, but another choice of orbitals often changes a share by 10 to 60% of itself, and typically moves a centre by 0.1 eV, or by 0.3 for an early metal's d and 0.7 for a metal's p."}, "notes": ["Our DFT code projects the states on free atoms' orbitals, made orthogonal by Löwdin's method, and our own script averages over energy, so counts and shares are approximate.", "A shell's centre is the mean energy of the middle 80% of its filled states, over all its element's atoms, and its marks are the means around their 10% and 90% points. Its count includes its share of the bonds, so a formally empty shell has one too.", "Energies are from the Fermi level, and states are counted down to −12 eV, or −17 for K 3p, U 6d and S 3p. A shell may have gaps between its marks, so its centre is a mean and needn't be a level. Weight in a distant band can pull a mark far out, and the centre too.", "In reality the 5f states of U are much changed by spin–orbit coupling and by correlation, which are left out, so their figures are only a rough guide.", "Densities of states are of both spins, and are converged to about 5%, except beside narrow peaks and in dips. Those at the Fermi level are averaged over about 0.1 eV, so beside a steep edge they take in its tail.", "The empty d shell of K isn't projected on, though those of Ca, Sr and Ba are. So the other atoms' figures take in part of that weight, and can read up to about a fifth higher than they would beside one of those three.", "The rest of the states lies in shells that aren't named, such as most elements' outer s, or in no orbital, as between the atoms. Most metals' empty p shells aren't projected on, so their neighbours' counts and shares take in part of that weight.", "The d shell of U is wide enough to take in part of the neighbours' states, so its weight in the filled states and at the Fermi level can be too high.", "The remaining notes are on the crystal's structure and ground state.", "A partly filled 5f shell has several states in r²SCAN, and a calculation can end in one that is up to 0.1 eV per atom above the lowest, with another gap and another ranking of the magnetic orders.", "The ground state's moments on uranium are the spins alone, without the orbital moments that spin–orbit coupling brings. The real moments on uranium, and their order, may be quite different, or they may vanish.", "r²SCAN puts the filled 5f levels of uranium too high and the empty ones too low, which can close a gap, and then makes its magnetic order unreliable.", "Without a U, r²SCAN can turn an insulating sulfide or selenide with moments into a metal, as r²SCAN did GaV₄S₈ in our tests, though most such metals had no gap in HSE06 either.", "r²SCAN can give a metal moments that are too large, or that the real one lacks, and can choose the wrong order."], "structure": {"cell": {"a": 3.982, "b": 14.191, "c": 10.242}, "sites": [["K", "4c", 0, 0.2558, 0.25], ["Fe", "4c", 0, 0.5262, 0.25], ["U", "4a", 0, 0, 0], ["S", "4c", 0, 0.9322, 0.25], ["S", "8f", 0, 0.3776, 0.5687]], "relaxed_in": "r²SCAN", "starting_structure": "a calculated one from the Alexandria database"}, "values": {"filled_shells": {"K 3p": {"electrons_per_atom": 6.0, "centre_eV": -14.71, "lower_mark_eV": -14.9, "upper_mark_eV": -14.4}, "Fe 3d": {"electrons_per_atom": 6.5, "centre_eV": -2.85, "lower_mark_eV": -4.9, "upper_mark_eV": -0.6}, "U 6d": {"electrons_per_atom": 2.6, "centre_eV": null, "lower_mark_eV": null, "upper_mark_eV": -1.3}, "U 5f": {"electrons_per_atom": 3.0, "centre_eV": -1.06, "lower_mark_eV": -3.4, "upper_mark_eV": -0.3}, "S 3p": {"electrons_per_atom": 4.7, "centre_eV": -3.86, "lower_mark_eV": -5.3, "upper_mark_eV": -2.2}}, "states_at_the_fermi_level_per_eV_per_atom": 0.33, "mean_states_per_eV_per_atom_in_ranges_from_the_fermi_level": {"−1.5 to 0 eV": 0.46, "−0.3 to 0 eV": 0.48, "0 to 0.3 eV": 0.35, "0 to 1.5 eV": 0.84}, "shares_at_the_fermi_level_percent": {"U 5f": 44, "Fe 3d": 36, "U 6d": 9, "S 3p": 7, "the rest": 4}, "states_at_the_fermi_level_per_eV_per_atom_of_its_element": {"Fe 3d": 0.71, "U 6d": 0.19, "U 5f": 0.89, "S 3p": 0.047}}, "ground_state": {"method": "r²SCAN", "program": "our DFT code", "energy_above_hull_meV_per_atom": 0, "magnetic_order": "ferrimagnetic"}, "notes_on_the_results": {"notes": ["Part of U 6d lies far down, among the s bands, which pull its lower mark down to −13.5 eV, and can pull its centre too, which comes out at −5.23 eV, so neither is given as a value.", "Within 1.5 eV of the Fermi level the density of states, per eV and atom and averaged over about 0.1 eV, is highest (2.60) at +1.45 eV. Unaveraged, it is under 0.002, as in a gap or a very light band, from about −1.27 to −1.07 eV."]}, "run_times": {"this_property": ["Our DFT code, r²SCAN single point with density of states (12 atoms, 320 k-points, 5,488-point k-mesh for the density of states, spin-polarised): 5.8 min on 16 vCPUs (Intel Xeon)."]}}